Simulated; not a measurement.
{"formula": "ZnS", "space_group": "R3m", "property": "point defect", "of": {"defect": "In on Zn's site", "site": ["Zn", "3a", 0, 0, 0.4001]}, "method": {"name": "HSE06 supercell at one k-point, with the atoms held where r²SCAN left them after a search in PBEsol, and corrected for its size", "program": "VASP 6.6.1, with our DFT code for the band gap and the permittivities, and pydefect 0.10.1 for the correction", "known_error": "Twenty donors' levels were 0.13 eV from measured ones on average, but the eight deeper than 0.1 eV were 0.3 off and the worst 1.2."}, "notes": ["Only the nearest neighbours are listed, so longer bonds may be left out.", "The remaining notes are on the crystal's structure and ground state.", "The gap in r²SCAN is typically 20 to 30% too narrow, by our tests."], "caution": "Some of these results are doubtful; see the notes after them.", "values": {"host_band_gap_eV": 3.42, "stable_charges": null, "transition_levels": [{"charges": "+1/-1", "above_valence_band_eV": null, "below_conduction_band_eV": null}]}, "structure": {"cell": {"a": 3.807, "c": 46.802}, "sites": [["Zn", "3a", 0, 0, 0], ["Zn", "3a", 0, 0, 0.1334], ["Zn", "3a", 0, 0, 0.2667], ["Zn", "3a", 0, 0, 0.4001], ["Zn", "3a", 0, 0, 0.5335], ["S", "3a", 0, 0, 0.0499], ["S", "3a", 0, 0, 0.1833], ["S", "3a", 0, 0, 0.3166], ["S", "3a", 0, 0, 0.45], ["S", "3a", 0, 0, 0.5834]], "relaxed_in": "r²SCAN", "starting_structure": "a measured one from the Crystallography Open Database"}, "ground_state": {"method": "r²SCAN", "program": "our DFT code", "energy_above_hull_meV_per_atom": 0, "magnetic_order": "none"}, "notes_on_the_results": {"notes": ["Charges from +1 to −1 were calculated, in a supercell of 70 atoms whose images lie 10.1 Å apart. There, at one k-point, VASP relaxed twelve defect structures with PBEsol, and then, with r²SCAN, the best at each charge that the defect held. A relaxation stops, often at its first step in the second functional, once it is predicted to gain under 4 meV more in the first or 8 meV in the second, and that gain is counted. One that runs out of steps may have up to 50 meV left. The size correction (after Kumagai and Oba) uses a static permittivity of 8.3 to 8.7 by axis. Of three sites it is on the one that is lowest at a charge of +1, by 0.00 and 0.01 eV in PBEsol. Its other charges were started only there, and on another site its levels may differ. Of the five sites that Zn has, only three were calculated.", "VASP then ran HSE06 on four of the defect's structures and on the perfect cell, with the atoms held. Those are the states that were stable in r²SCAN or might become so, and the hybrid hasn't tested any other charge. The valence-band top is the perfect cell's highest level, moved by r²SCAN's step from its k-point to the true top, and the gap of 3.4 eV is HSE06's by our DFT code.", "As the Fermi level rises through the gap, the defect's charge seems to go from +1 to −1. (+1/−1) isn't settled: at a charge of 0, the study in r²SCAN traps its electron, and the hybrid binds it less than that study does, and by under 0.6 eV if at all, on a structure from that study. Whatever that state's energy, the charges +1 and −1 cross 3.12 eV above the valence-band top and 0.30 eV below the conduction-band bottom, so the donor level is at least that deep. The charge of −1 may not be stable at all, since the state at a charge of 0 may lie lower.", "Counting from the valence-band top, the study from r²SCAN's energies, in the same gap, has (+1/0) at 2.71 eV; (0/−1) unsettled at 3.38 eV. Not all of that study's levels are settled.", "At a charge of +1, it has 4 S at 2.46 Å, where Zn had 4 S at 2.33 Å. At a charge of −1, it has 4 S at 2.70 to 2.97 Å and 1 Zn at 3.20 Å, where Zn had 4 S at 2.33 Å, and lies 0.6 Å off the site, and one S atom has moved 1.1 Å away from the defect's site.", "The study in r²SCAN traps an electron 0.71 eV from the conduction-band bottom, at a charge of 0. Methods can differ by half an eV or more on such a carrier, even on one structure.", "These further numbers aren't settled. A state at a charge of 0 isn't counted, since a carrier is bound less than in the study in r²SCAN. If it is counted, then by HSE06's own states, at +1, 0 and −1, the metastable (+1/0) lies 0.27 eV below the conduction-band bottom.", "HSE06 often makes so wide a gap too narrow, by a few tenths of an eV or, in the widest, by over 2 eV, so levels may lie further from one edge or both than is given, and one just inside the true gap may be missed.", "Another form of this crystal is 2 meV per atom lower, so this one may be unstable to a distortion that this supercell can't hold."]}, "run_times": {"this_property": ["Our DFT code, r²SCAN single point (10 atoms, 64 k-points): 6 s on 4 vCPUs (Intel Xeon).", "Our DFT code, HSE06 single point (10 atoms, 64 k-points): 31 s on 16 vCPUs (Intel Xeon).", "Our DFT code, r²SCAN single point with band energies (10 atoms, 121 k-points, bands at 4 k-points): 17 s on 4 vCPUs (Intel Xeon).", "Our DFT code, r²SCAN DFPT Γ-point phonons, permittivity and Born charges with their ground state (10 atoms, 100 k-points, 240-point k-mesh for the field's response in a reduced basis): 8.2 min on 16 vCPUs (Intel Xeon).", "pydefect, finite-size charge corrections, 19 runs: 2 to 4 s each on 4 vCPUs (AMD EPYC), summing to 47 s.", "Its runs, timed or not, include those on the perfect crystal, and the semilocal search for the defect's structures."]}}